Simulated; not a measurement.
{"formula": "Sc5Au4Ga", "space_group": "P4/mmm", "property": "optical response and colour of a metal", "method": {"name": "r²SCAN", "program": "dft", "known_error": "In our tests on 21 metals, its reflectance near 633 nm missed the measured one by 4 percentage points in the median, but by 19 to 28 in copper, TiN and AuAl₂, and in an earlier test by 38 in VN."}, "notes": ["The spectrum is that of independent particles, without local fields or spin–orbit coupling. The free electrons' damping isn't calculated, but taken as 0.1 eV. The transitions between bands are smeared by 0.1 eV, and their lifetimes, which would smooth peaks and dips, are left out.", "A reflectance is a flat surface's at normal incidence, and the colour is that of its mirror reflection in daylight. They and ε are means over polarisations. The film is free-standing and has that mean ε, and the sunlight is AM1.5G. The sphere is far smaller than the wavelength, and a value for a range is a mean over photon energy.", "r²SCAN puts the filled d bands of Au too high, so any transitions from them begin too low, in a true metal by some tenths of an eV.", "The lowest plasmon is taken as the first energy at which ε₁ rises through zero with an ε₂ under 2, or under 5 if that zero is sharp. The strongest peak of energy loss can lie far higher. Over 8 eV ε₁ often grazes zero, so the plasmon can be many eV wide, and another zero could have counted. Its energy hasn't been tested against measurement."], "values": {"unscreened_plasma_energy_of_free_electrons_eV": 4.58, "least_unscreened_plasma_energy_over_polarisations_eV": 3.76, "polarisation_of_plasmon_and_onset": "across c", "lowest_plasmon_eV": 12.21, "interband_onset_eV": null, "reflectance_percent": {"450 nm": 37, "550 nm": 41, "633 nm": 48, "650 nm": 49}, "permittivity_at_633_nm": {"ε1": -2.2, "ε2": 11}, "interband_ε2": {"0.5 eV": 89, "0.75 eV": 30, "1 eV": 17, "1.25 eV": 14, "1.5 eV": 13, "2 eV": 10, "3 eV": 8.5, "5 eV": 8.0}, "plasmonic_quality_−ε1/ε2_at_633_nm": 0.2, "colour_CIELAB": {"L*": 71, "a*": 5, "b*": 6, "C*": 8}, "sunlight_absorbed_by_an_opaque_piece_percent": 44, "daylight_through_a_10_nm_film_percent": 42, "width_of_hyperbolic_range_eV": 0.0, "absorption_of_a_small_sphere_in_water_um2_per_um3": {"400 to 700 nm": 23, "700 to 1350 nm": 8.7}, "mean_interband_ε2_from_800_to_2500_nm": 26}, "structure": {"cell": {"a": 3.371, "c": 16.947}, "sites": [["Sc", "1a", 0, 0, 0], ["Sc", "2g", 0, 0, 0.2011], ["Sc", "2g", 0, 0, 0.4015], ["Au", "2h", 0.5, 0.5, 0.0991], ["Au", "2h", 0.5, 0.5, 0.3044], ["Ga", "1d", 0.5, 0.5, 0.5]], "relaxed_in": "r²SCAN", "starting_structure": "a calculated one from the Alexandria database"}, "ground_state": {"method": "r²SCAN", "program": "dft", "energy_above_hull_meV_per_atom": 9, "magnetic_order": "none"}, "notes_on_the_results": {"notes": ["The free electrons' plasma energy is 4.58 eV (4.9 across c and 3.8 along c). The plasmon is given for light polarised across c, where the crystal conducts best. That polarisation's ε₁ first rises through zero at 2.36 eV, but with an ε₂ of 8.7 that is too damped to count as a plasmon. The lowest zero that is sharp, or has little loss, is the plasmon at 12.21 eV.", "Up to 8 eV, the mean ε₂ of the transitions between bands has a local peak of 13 at 5.7 eV. For light polarised across c, the ε₂ of the transitions between bands is already over 1 at 0.3 eV, the lowest energy that is looked at, so no onset is given. A clear window, in which it stays under 1 just above the plasmon, is looked for only where the plasmon lies under 5 eV.", "At 633 nm, depending on the polarisation, it reflects 50% across c and 44% along c, a contrast of 6 points.", "The absorption of a small sphere of it in water has no strong, clear peak between 0.5 and 5 eV. The sphere's plasmon needs ε₁ near −3.5 and a small ε₂.", "From 2.07 eV to 2.35 eV, ε₁ is negative for one polarisation and positive for another, and that is the widest of several such stretches. But to count as hyperbolic it has to be larger in size than ε₂ in both, and no such range is 0.05 eV wide. Within that stretch it comes nearest at 2.20 eV, where ε is −1.4 + 9.2i across c and 1.3 + 9.2i along c."]}, "run_times": {"this_property": ["r²SCAN single point with independent-particle optics (10 atoms, 324 k-points, 162-point k-mesh for the optics, 157 bands, k·p interpolation between the k-points): 85 s on 4 vCPUs (AMD EPYC)."]}}